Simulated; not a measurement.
{"material": "an amorphous solid of 82.9% SiO₂, 11.5% B₂O₃, 4.3% Na₂O, 1.3% Al₂O₃ by moles", "nominal_atomic_percent": {"Al": 0.78, "B": 7.09, "Na": 2.63, "O": 64.04, "Si": 25.46}, "how_its_cells_were_made": "The learned potential PET-MAD-S 1.6 cooled 6 melts of about 99 atoms (starting temperature 4400 to 4500 K) at 120 K/ps, with its pressure corrected to DFT's, to 45% of their starting temperature, and then to 300 K in a few ps. VASP, in r²SCAN+rVV10 without spin, then relaxed each glass's atoms and volume at 0 K. Springs kept the hot anions from pairing. So fast a quench leaves more disorder than a real glass has, and the composition may really crystallise or unmix.", "caution": "Some of these results are doubtful; see the notes after them.", "cells": 6, "density": {"method": "The volume that VASP's r²SCAN+rVV10 gave after the learned potential's quench.", "known_error": "It was 4% from the measured density (root mean square) in 45 oxide glasses and dense films.", "g_per_cm3": 2.22}, "thermal_conductivity": {"method": "Calculated by the harmonic theory of Allen and Feldman, in r²SCAN+rVV10 without spin, by our plane-wave PAW DFT code. That relaxed each cell's atoms again at its volume, to 0.003 eV/Å, and found its force constants by perturbation theory, at 500 eV and Γ. They were interpolated to 4×4×4 wavevectors, with the long-ranged forces of the Born charges. A mode's diffusivity sums its couplings to the others by the heat flux, and we gave that sum's delta function a Gaussian's standard deviation of 1.5 to 1.6 meV, which is four spacings of the lower half of the modes. The modes have Bose–Einstein statistics, and the structure is frozen at every temperature. Anharmonicity, the long free paths of sound waves, any electrons' heat and a film's interfaces are left out.", "known_error": "It usually reads low, and it failed its check on films. For about 55 bulk oxide glasses at room temperature, it gave a median 0.8 of the measured value, and 0.65 to 1.1 for eight in ten. About a quarter of those were measured as diffusivities, which we multiplied by our own heat capacities. For 19 oxide and nitride films the median was 0.8 too, but that range was 0.5 to 1.6, and it predicted the changes between one laboratory's films no better than assuming none. In–Zn and In–Ga–Zn oxides read 0.45 to 0.75, and no oxide of Hf or Zr could be checked. Other temperatures are nearly unchecked, and the cold values can be much lower still, as Si₃N₄'s was at 100 K.", "numerical_tests": "In tests on three to fourteen oxide cells each, other k-points, a higher cutoff or HSE06 moved the value at 300 K by under 2%. Twice the atoms moved Al₂O₃'s by 2%, and SiO₂'s by −1 ± 8%. VASP's force constants, with our own sum, agreed within 3% in two cells.", "cautions": ["Some of these results are doubtful; see the notes after them."], "at_300_k_w_per_m_k": 0.823, "its_standard_error_over_the_cells": 0.04, "by_cell_at_300_k_w_per_m_k": {"1": 0.942, "2": 0.681, "3": 0.763, "4": 0.835, "5": 0.851, "6": 0.864}, "thermal_diffusivity_at_300_k_mm2_per_s": 0.483, "by_temperature_w_per_m_k": {"100 K": 0.416, "150 K": 0.57, "200 K": 0.68, "250 K": 0.761, "300 K": 0.823, "400 K": 0.909, "500 K": 0.965, "600 K": 1.0}, "notes_on_the_results": {"cautions": ["In cells 1 and 3, some interpolated modes away from Γ are imaginary, and are left out."]}}, "minimum_thermal_conductivity": {"method": "Cahill and Pohl's formula, for comparison, with the speeds of sound from Voigt's averages of VASP's r²SCAN+rVV10 elastic constants. For those a learned potential proposed how the ions follow a strain.", "known_error": "For about 75 oxides and nitrides, the value at 300 K was a median 1.0 times the measured one, and 0.7 to 1.6 for eight in ten. Such cells' Young's moduli average about a fifth under the measured ones, so the speeds are probably a tenth low.", "longitudinal_and_transverse_speeds_km_per_s": [5.13, 3.06], "at_300_k_w_per_m_k": 0.95, "at_high_temperature_w_per_m_k": 1.1}, "thermodynamics": {"method": "Our harmonic sums over the same r²SCAN+rVV10 modes of our DFT code, at constant volume.", "known_error": "They weren't checked against measurements. They leave out anharmonicity, expansion, the glass transition and the configurational entropy.", "heat_capacity_j_per_g_k": {"100 K": 0.288, "150 K": 0.438, "200 K": 0.566, "250 K": 0.674, "300 K": 0.767, "400 K": 0.912, "500 K": 1.01, "600 K": 1.08}, "vibrational_entropy_at_300_k_j_per_k_and_mole_of_atoms": 14.6, "zero_point_energy_mev_per_atom": 107.0}, "vibrations": {"method": "Our sums over the same harmonic r²SCAN+rVV10 modes and Allen–Feldman diffusivities of our DFT code, with the cells pooled. A participation ratio is 1 where all atoms share a mode's energy equally.", "known_error": "They weren't checked against measurements. In four cells of various glasses, VASP's wavenumbers agreed within about 5 cm⁻¹ (root mean square). So small a cell describes the lowest band poorly, and overstates a localised mode's participation ratio.", "columns": ["per cent of the modes", "their mean diffusivity in mm²/s", "per cent of the conductivity at 300 K", "their mean participation ratio at Γ", "per cent of the infrared intensity at Γ, by the Born charges of every cell"], "by_wavenumber_per_cm": {"0 to 100": [7.3, 0.808, 20.8, 0.38, 0.2], "100 to 200": [11.6, 0.652, 25.7, 0.41, 0.4], "200 to 300": [10.8, 0.555, 19.0, 0.45, 0.7], "300 to 400": [11.8, 0.438, 14.6, 0.47, 2.7], "400 to 500": [10.9, 0.327, 8.8, 0.44, 8.0], "500 to 600": [5.4, 0.248, 2.7, 0.35, 2.9], "600 to 700": [6.1, 0.297, 3.0, 0.29, 3.2], "700 to 800": [6.1, 0.301, 2.5, 0.3, 3.7], "800 to 900": [6.1, 0.155, 1.0, 0.21, 5.9], "900 to 1000": [4.5, 0.069, 0.2, 0.1, 12.0], "1000 to 1100": [7.0, 0.177, 0.7, 0.17, 27.1], "1100 to 1200": [6.6, 0.241, 0.7, 0.19, 15.6], "1200 to 1300": [2.0, 0.179, 0.1, 0.1, 4.2], "1300 to 1400": [2.1, 0.141, 0.1, 0.06, 7.0], "1400 to 1500": [1.5, 0.18, 0.0, 0.05, 5.7], "1500 to 1600": [0.1, 0.015, 0.0, 0.02, 0.3], "2000 to 2100": [0.1, 0.015, 0.0, 0.02, 0.5]}}, "dielectric_response": {"method": "Perturbation theory in r²SCAN+rVV10 by our DFT code, on a shifted 2×2×2 mesh, with the ions' part from the harmonic modes at Γ. One soft mode can dominate that part in a cell, so these are medians over every cell.", "known_error": "These weren't themselves checked against measurements. In 356 oxide cells both constants were a median 2% above those of a method in VASP, whose static constant erred by about 25% against measured oxides. That one was 1.6 to 1.8 times too high for five of nine films with much La or Zr, and only 0.4 to 0.6 of the four highest measured constants, those of Nb₂O₅, SrTa₂O₆, LaLuO₃ and a bismuth borate.", "electronic_dielectric_constant": 2.17, "static_dielectric_constant": 4.38, "mean_born_charges_e": {"Al": 2.6, "B": 2.2, "Na": 1.12, "O": -1.58, "Si": 3.19}}, "notes_on_the_results": {"caution": ["In these cells, as last relaxed in r²SCAN+rVV10 by our DFT code, boron has only two neighbours within 2 Å at 2 of 42 sites. The learned potential's fast quench often leaves such atoms, which a real glass needn't have. In r²SCAN+rVV10, cells with them typically have a harmonic mode at 1,800 to 2,100 cm⁻¹, which cells without them lack."]}, "run_times": ["r²SCAN+rVV10 relaxation, perturbation theory with a field and Allen–Feldman sums in our DFT code, 6 runs (98 to 101 atoms): 369 to 456 s each on 16 vCPUs (AMD EPYC)."]}